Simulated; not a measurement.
{"formula": "InF4", "space_group": "C2/m", "property": "band gap under pressure", "method": {"name": "r²SCAN+rVV10, from cells of slightly less and more volume with the shape and atoms relaxed, at 0 K", "program": "dft", "known_error": "In our tests of r²SCAN on nine mostly stiff crystals without moments, the gap's dE/d ln V was on average 1.0 eV from the measured one and its dE/dP 7 meV per GPa, though a soft crystal's error per GPa can be many times that."}, "notes": ["Its molecules, chains or layers are only weakly bound to one another, so the modulus, and any slope per GPa, is rough.", "The remaining notes are on the crystal's structure and ground state.", "The gap of a halide in r²SCAN+rVV10 is typically 25 to 35% too narrow, by our tests."], "caution": "Some of these results are doubtful; see the notes after them.", "values": {"gap_slope_with_pressure_meV_per_GPa": -97.6, "gap_slope_with_log_volume_eV": 0.38, "least_direct_gap_slope_with_log_volume_eV": 0.43, "hydrostatic_bulk_modulus_GPa": 3.9}, "structure": {"cell": {"a": 5.741, "b": 10.033, "c": 5.496, "beta": 99.31}, "sites": [["In", "4g", 0, 0.1667, 0], ["F", "4i", 0.0824, 0, 0.7996], ["F", "4i", 0.3978, 0, 0.5551], ["F", "8j", 0.1675, 0.2995, 0.7914]], "relaxed_in": "r²SCAN+rVV10", "starting_structure": "a calculated one from the Open Quantum Materials Database"}, "ground_state": {"method": "r²SCAN+rVV10", "program": "dft", "energy_above_hull_meV_per_atom": 114, "band_gap_eV": 4.53, "magnetic_order": "none"}, "notes_on_the_results": {"notes": ["With 2% less and more volume (steps of 0.02 in ln V), and the shape and atoms relaxed, the pressure changes by +0.09 and −0.07 GPa, which is a bulk modulus of 3.9 GPa. Each 1% of volume changes a by 0.01%, b by −0.14% and c by 1.05%, and the angles too.", "The r²SCAN+rVV10 gap changes by −8 meV when squeezed and by +8 meV when stretched, so dE/d ln V is 0.38 eV and dE/dP is −97.6 meV per GPa.", "The least direct gap changes by −10 meV when squeezed and by +7 meV when stretched, so its dE/d ln V is 0.43 eV and its dE/dP is −111.3 meV per GPa.", "A slope of under 1 eV in the volume is within the method's error, so even its sign is unsure."]}, "run_times": {"this_property": ["r²SCAN+rVV10 relaxation in a fixed cell, 7 runs (10 atoms, 240 k-points): from 7 s (1 step) to 22 s (5 steps) on 16 vCPUs (AMD EPYC), summing to 84 s.", "r²SCAN+rVV10 single point with band energies, 3 runs (10 atoms): from 10 s (64 k-points, bands at 69 k-points) to 12 s (60 k-points, bands at 77 k-points) on 4 vCPUs (AMD EPYC), summing to 33 s.", "Together these used 25 vCPU-minutes."]}}